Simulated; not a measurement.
{"formula": "C18H20Cu2I2N2O4S2", "space_group": "P-1", "property": "relaxed structure and formation energy", "method": {"name": "r²SCAN+rVV10", "program": "dft", "known_error": "On molecular and organic crystals with hydrogen in our tests, none with a Hubbard U, it put 14 formation energies 0.1 eV per atom below their measured enthalpies, and made volumes 5% too small, on average. Its competing phases and elements may have used any of our builds. Put on one zero, their energies agreed within 0.13 meV per atom in nine of ten, but about one magnetic run in fifty ended in another state."}, "notes": ["The values with spin–orbit coupling rest on a further run, with no atom moved. All the others leave it out.", "The hull is built from a list of measured and predicted phases of these elements, in the same method. Most of those were relaxed by a learned potential and then loosely by DFT, which in a few left the potential's cell as it was.", "In our tests the cohesive energies of 22 transition metals missed by 0.4 eV per atom on average, and a compound carries its elements' errors in proportion.", "The formation energy leaves out zero-point energy, which matters with so much hydrogen.", "An organic compound can lie far above the hull and still keep, since its bonds change only over high barriers.", "The groups are judged by their atoms' distances, and leave out bonds to metals.", "A label such as H1 counts that element's sites, in the structure's order.", "Our list of phases has no other structure of this formula, so none was compared.", "r²SCAN binds monovalent Cu in halides too weakly against divalent Cu and the metal, by 0.3 to 0.5 eV for each Cu atom in our tests against measurement. So it makes the real CuCl, CuBr and CuI unstable, and halides with less Cu too stable.", "r²SCAN+rVV10 puts Cu's and Ag's filled d levels too high, so such a compound's gap is typically 0.6 to 1.1 eV too narrow, and can close."], "caution": "Some of these results are doubtful; see the notes after them.", "structure": {"cell": {"a": 4.367, "b": 10.336, "c": 12.104, "alpha": 98.96, "beta": 92.94, "gamma": 95.49}, "sites": [["N", "2i", 0.0516, 0.3245, 0.0971], ["H", "2i", 0.1586, 0.5042, 0.8637], ["H", "2i", 0.0889, 0.4622, 0.317], ["H", "2i", 0.103, 0.7005, 0.2973], ["H", "2i", 0.1449, 0.7227, 0.5289], ["H", "2i", 0.2064, 0.5128, 0.0796], ["H", "2i", 0.2583, 0.5582, 0.5109], ["H", "2i", 0.3972, 0.0413, 0.8607], ["H", "2i", 0.4325, 0.6878, 0.2197], ["H", "2i", 0.4475, 0.4528, 0.2572], ["H", "2i", 0.4872, 0.6899, 0.5991], ["Cu", "2i", 0.3467, 0.0788, 0.5636], ["C", "2i", 0.092, 0.8989, 0.9279], ["C", "2i", 0.0738, 0.4648, 0.1387], ["C", "2i", 0.127, 0.124, 0.9956], ["C", "2i", 0.1458, 0.7695, 0.8636], ["C", "2i", 0.2268, 0.0239, 0.9204], ["C", "2i", 0.2234, 0.2677, 0.0127], ["C", "2i", 0.2351, 0.5005, 0.2561], ["C", "2i", 0.3089, 0.649, 0.2858], ["C", "2i", 0.3377, 0.663, 0.5225], ["O", "2i", 0.328, 0.7455, 0.7929], ["O", "2i", 0.4151, 0.3266, 0.9644], ["S", "2i", 0.4304, 0.3009, 0.5903], ["I", "2i", 0.1669, 0.0104, 0.3474]], "relaxed_in": "r²SCAN+rVV10", "before_relaxation": {"source": "a measured one from the Crystallography Open Database", "space_group": "P-1", "cell": {"a": 4.452, "b": 10.576, "c": 12.237, "alpha": 100.15, "beta": 92.69, "gamma": 96.83}, "sites": [["N", "2i", 0.0612, 0.3211, 0.0958], ["H", "2i", 0.1151, 0.5116, 0.8596], ["H", "2i", 0.1182, 0.465, 0.3088], ["H", "2i", 0.1306, 0.6826, 0.298], ["H", "2i", 0.1704, 0.721, 0.5238], ["H", "2i", 0.2045, 0.5071, 0.0868], ["H", "2i", 0.2513, 0.5758, 0.5091], ["H", "2i", 0.3676, 0.0368, 0.8678], ["H", "2i", 0.4171, 0.6787, 0.2239], ["H", "2i", 0.4398, 0.4582, 0.2559], ["H", "2i", 0.4567, 0.6895, 0.5934], ["Cu", "2i", 0.3271, 0.0794, 0.5646], ["C", "2i", 0.088, 0.8995, 0.9285], ["C", "2i", 0.0896, 0.4607, 0.1383], ["C", "2i", 0.1279, 0.1217, 0.9952], ["C", "2i", 0.1358, 0.771, 0.8642], ["C", "2i", 0.2227, 0.0221, 0.9203], ["C", "2i", 0.2262, 0.2643, 0.0115], ["C", "2i", 0.2498, 0.4981, 0.2543], ["C", "2i", 0.3223, 0.6449, 0.2863], ["C", "2i", 0.3359, 0.6675, 0.5221], ["O", "2i", 0.3117, 0.7459, 0.7941], ["O", "2i", 0.4138, 0.3212, 0.9624], ["S", "2i", 0.4256, 0.3029, 0.5888], ["I", "2i", 0.186, 0.0013, 0.3466]]}}, "values": {"formation_energy_eV_per_atom": -0.24, "energy_above_hull_meV_per_atom": 185, "cohesive_energy_eV_per_atom": 4.72, "band_gap_eV": 0.29, "gap_is_direct": true, "least_direct_gap_eV": 0.29, "density_g_per_cm3": 2.4, "volume_Å3_per_atom": 10.72, "magnetic_order": "none", "formation_energy_with_spin_orbit_eV_per_atom": -0.239, "band_gap_with_spin_orbit_eV": 0.25, "least_direct_gap_with_spin_orbit_eV": 0.25, "covalent_groups_of_non_metals_per_formula_unit": {"C18H20N2O4S2": 1}, "dimensions_of_bonding": 2, "is_polar": false, "nearest_neighbours_Å": {"H–C": 1.09, "C–O": 1.21, "C–C": 1.39, "N–C": 1.39, "C–S": 1.8, "Cu–S": 2.26, "Cu–I": 2.64}, "neighbours": {"N": "3 C (2 at 1.39 and 1 at 1.45 Å)", "H1, H2, H3, H4, H5, H6, H7, H8, H9 and H10": "1 C at 1.09 Å", "Cu": "1 S at 2.26 Å, 1 Cu at 2.58 Å and 3 I (1 at 2.64, 1 at 2.66 and 1 at 2.68 Å) [CuSI₃ tetrahedron, angles 99 to 122°]", "C1 and C3": "3 C at 1.39 to 1.48 Å", "C2": "2 H at 1.09 Å (108° apart), 1 N at 1.45 Å and 1 C at 1.53 Å (N–C–C 112°)", "C4 and C6": "1 O at 1.21 to 1.22 Å, 1 N at 1.39 Å and 1 C at 1.48 Å", "C5": "1 H at 1.09 Å and 2 C at 1.39 Å (C–C–C 114°)", "C7": "2 H at 1.09 Å (108° apart) and 2 C at 1.52 and 1.53 Å (C–C–C 110°)", "C8": "2 H at 1.09 Å (107° apart), 1 C at 1.52 Å and 1 S at 1.81 Å (C–C–S 113°)", "C9": "3 H at 1.09 Å and 1 S at 1.80 Å", "O1 and O2": "1 C at 1.21 to 1.22 Å", "S": "2 C at 1.80 and 1.81 Å (104° apart) and 1 Cu at 2.26 Å", "I": "3 Cu (1 at 2.64, 1 at 2.66 and 1 at 2.68 Å)"}, "lowest_mixture_of_other_formulas": [{"formula": "C", "share_of_atoms": 0.34}, {"formula": "H2O", "space_group": "R-3", "share_of_atoms": 0.24, "formation_energy_eV_per_atom": -1.067, "structure_is_from": "the Materials Project"}, {"formula": "NH4I", "space_group": "P4/nmm", "share_of_atoms": 0.24, "formation_energy_eV_per_atom": -0.499, "structure_is_from": "the Materials Project"}, {"formula": "CH4", "space_group": "I-43m", "share_of_atoms": 0.1, "formation_energy_eV_per_atom": -0.258, "structure_is_from": "the Materials Project"}, {"formula": "CuS", "space_group": "R-3m", "share_of_atoms": 0.08, "formation_energy_eV_per_atom": -0.291, "structure_is_from": "our own calculations"}], "energy_above_that_mixture_meV_per_atom": 185}, "measured": ["Measured at 173 K: a = 4.452 Å, b = 10.576 Å, c = 12.237 Å, α = 100.15°, β = 92.69° and γ = 96.83° (Inorganic Chemistry, 2011; COD 4324328). The relaxed volume is 4.6% smaller. In the measured cell, the relaxed fractional coordinates put every atom but H within 0.14 Å of its measured place, and every H within 0.24 Å. A measured place of H is often rough, above all where it was found with X-rays, which hardly see H and put it too near the atom that it is bonded to. One Cu atom's nearest Cu in the measured crystal lies at 2.76 Å, and in the relaxed one those two lie 2.58 Å apart. Either the calculation or the measurement may be at fault, since published coordinates are often much less sure than the cell."], "notes_on_the_results": {"notes": ["DFT reaches this structure both by itself and after a learned potential has taken the relaxation's first steps. No distortion of lower symmetry was looked for, except any that an order of spins or orbitals brings, so the crystal may be unstable against one.", "With a gap as narrow as this crystal's, r²SCAN+rVV10 can put the wrong valley lowest, as it does in Ge.", "Through its 1 S and 3 I, Cu shares edges with 2 Cu, and corners with 2 Cu (Cu–I–Cu 110°). That count leaves out N, C and O.", "The strongest bonds, judged by their lengths, form layers, and the shortest contact between those is H–O at 2.34 Å. Between atoms other than H it is C–O at 3.25 Å.", "The formation energy is relative to N₂ molecules, H₂ molecules, fcc Cu, graphite, O₂ molecules, orthorhombic S₈ and solid I₂.", "The CuS in the mixture lies 8 meV per atom below a measured form, which is in space group P6_3/mmc (COD 9009723).", "No lower state came from starting with parallel or opposed spins.", "The band gap is direct, at the zone-boundary point k = (0, 0.5, −0.5). Here k is in the reciprocal axes of the conventional cell.", "Spin–orbit coupling changes the gap by at most a third, and on average narrows the direct gaps by under a third of the least one, so the bands are taken not to be inverted by it."]}, "run_times": {"relaxation_and_ground_state": ["The learned potential PET-MAD, first guess at the structure, which DFT may not use (50 atoms): 41 s on 4 vCPUs (AMD EPYC).", "r²SCAN+rVV10 single point, 8 runs (50 atoms): from 7 s (24 k-points, light settings) to 34 s (96 k-points) on 16 vCPUs (AMD EPYC), summing to 2.5 min.", "r²SCAN+rVV10 relaxation, 4 runs (50 atoms): from 20 s (20 k-points, 7 steps) to 82 s (40 k-points, 13 steps) on 16 vCPUs (AMD EPYC), summing to 2.6 min.", "r²SCAN+rVV10 single point with band energies, 2 runs (50 atoms, 56 k-points): 20 s (bands at 38 k-points) and 43 s (bands at 153 k-points) on 16 vCPUs (AMD EPYC).", "r²SCAN+rVV10+SOC single point with band energies, 2 runs (50 atoms, 24 k-points): 43 s (with a search for the band edges over many further k-points) and 44 s (bands at 11 k-points) on 16 vCPUs (AMD EPYC).", "Together these used 2.1 vCPU-hours."]}}